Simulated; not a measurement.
{"formula": "ScAu2", "space_group": "I4/mmm", "property": "Bader charges", "method": {"name": "r²SCAN, with Bader's analysis of the density", "program": "our DFT code", "known_error": "In our tests on over 100 crystals, our DFT code's and VASP's mean charges of an element differed by 0.01 e in the median, and by about 0.3 e at most, in perchlorates, where our DFT code's match a calculation with all the electrons."}, "notes": ["A Bader charge is not an oxidation state: in a salt it's usually smaller, and in an alloy it also counts how the atoms share the space.", "Our own script averages the atoms' charges, and gives any maximum of the density on a bond between two like atoms of a non-metal or metalloid to those atoms.", "Electrons between the atoms, as in an electride, count as an atom's unless the density has a maximum there.", "The values leave out spin–orbit coupling."], "values": {"mean_charges_e": {"Sc": 1.7, "Au": -0.85}, "mean_basin_volumes_Å3": {"Sc": 10.3, "Au": 22.3}}, "structure": {"cell": {"a": 3.542, "c": 8.757}, "sites": [["Sc", "2a", 0, 0, 0], ["Au", "4e", 0, 0, 0.3368]], "relaxed_in": "r²SCAN", "starting_structure": "a calculated one from the Materials Project"}, "ground_state": {"method": "r²SCAN", "program": "our DFT code", "energy_above_hull_meV_per_atom": 0, "magnetic_order": "none"}, "run_times": {"this_property": ["Our DFT code, r²SCAN single point with Bader charges (3 atoms, 4,000 k-points): 6 s on 4 vCPUs (AMD EPYC)."]}}